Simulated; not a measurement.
{"formula": "MnPd3In2", "space_group": "P4/mmm", "property": "Bader charges", "method": {"name": "r²SCAN, with Bader's analysis of the density", "program": "our DFT code", "known_error": "In our tests on over 100 crystals, our DFT code's and VASP's mean charges of an element differed by 0.01 e in the median, and by about 0.3 e at most, in perchlorates, where our DFT code's match a calculation with all the electrons."}, "notes": ["Sites are numbered by element in the order of the structure's list, and are given only where an element's atoms differ by 0.05 e or more.", "A Bader charge is not an oxidation state: in a salt it's usually smaller, and in an alloy it also counts how the atoms share the space.", "Our own script averages the atoms' charges, and gives any maximum of the density on a bond between two like atoms of a non-metal or metalloid to those atoms.", "Electrons between the atoms, as in an electride, count as an atom's unless the density has a maximum there.", "The remaining notes are on the crystal's structure and ground state.", "r²SCAN can give a metal moments that are too large, or that the real one lacks, and can choose the wrong order."], "structure": {"cell": {"a": 3.236, "c": 9.528}, "sites": [["Mn", "1a", 0, 0, 0], ["Pd", "1d", 0.5, 0.5, 0.5], ["Pd", "2h", 0.5, 0.5, 0.1557], ["In", "2g", 0, 0, 0.3256]], "relaxed_in": "r²SCAN", "starting_structure": "a calculated one from the Alexandria database"}, "values": {"mean_charges_e": {"Mn": 0.86, "Pd": -0.69, "In": 0.61}, "charges_of_unlike_sites_e": {"Pd1": -0.62, "Pd2": -0.73}, "mean_basin_volumes_Å3": {"Mn": 11.7, "Pd": 18.6, "In": 16.1}}, "ground_state": {"method": "r²SCAN", "program": "our DFT code", "energy_above_hull_meV_per_atom": 27, "magnetic_order": "antiferromagnetic"}, "run_times": {"this_property": ["Our DFT code, r²SCAN single point with Bader charges (12 atoms, 484 k-points, spin-polarised): 22 s on 16 vCPUs (AMD EPYC)."]}}